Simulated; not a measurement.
{"step": "NiCp(NO)* → Ni(cyclo[CCHCHCHCH])(NO)* + H*", "covered_by": "CH3*, 6 in the cell, or 5.7 a nm²", "abbreviations": {"Cp": "cyclopentadienyl, C5H5"}, "face": "δ-Ni₂Si(100)", "about": "Part of a network of reactions for the thermal atomic layer deposition of Ni2Si on itself. The slab was cut from the crystal at rev-vdW-DF2's lattice (a = 5.016, b = 3.715, c = 7.040 Å), and is 6.9 Å thick, with its lowest 44% of atoms held and Ni outermost. In rev-vdW-DF2 it had the lowest surface energy, by only 1 to 3%, of 57 endings of 9 low-index faces that aren't polar, each in its smallest cell, at chemical potentials midway between those of the film's equilibria with its two neighbouring solids. In rev-vdW-DF2's tests of this slab with Cl, CO and an adatom, a finer k-mesh than the energies' moved an energy of adsorption by up to 0.007 eV (0.5%), a wider cell (where the site was the same) by 0.009 eV (0.7%), and more held layers by 0.07 eV (5.0%), where the percentages are of those energies' mean size. The film is taken to be this form of the crystal, though it may grow in another, or be amorphous.", "method": "Plane-wave PAW DFT in our DFT code. rev-vdW-DF2 made the structures and vibrations, from starts that learned potentials proposed, and r²SCAN+rVV10, optB88-vdW and RPBE are single points on those structures. optB88-vdW is close kin to rev-vdW-DF2, so their agreement shows little. RPBE has no dispersion, so it binds large fragments too weakly, to the slab and to each other. A star marks what is adsorbed. Energies are electronic, with no zero-point energy unless they say so. PET-MAD ran with D3 dispersion. The slab is Ni48Si24, with its lowest 32 atoms held, in a cell of 1.05 nm² by 25 Å, with a dipole correction. Its k-mesh is 2×2 shifted for structures and 3×3 for energies, which are extrapolated from a Gaussian smearing of 0.2 eV. Each energy had a search for lower electronic states. rev-vdW-DF2's also tested for a magnet, and the other methods have spin only where it found one. In a bond or a structure the slab's atoms are marked (s) and the layer's (l), and z is from the slab's highest atom under the layer alone. Atoms count as bonded within 1.22 times the sum of their covalent radii plus 0.1 Å, and hollows of different stacking aren't told apart. Wavenumbers are with the slab held still, so by the reduced mass the stretch of a bond to one of its atoms is too low, by up to about half where that atom is much the lighter. The layer is held still too, so the stretch of a heavy atom's bond to one of its light atoms can be several times too low. The layer's copies are spectators, and whatever the equation names is added to them. Every structure has that same count, which stay whole on the slab but are arranged anew, and its energy is taken against the layer alone, as its own search arranged it, which needn't be the lowest way. What is added can squeeze the spectators into the rest of a small cell, which can cost more than on a wide face at this coverage. Only a metal atom that is added, bare or in a complex, may bond to spectators, and not if one of its ligands is their like. Any other bond to one counts as another species, and so as another step. Whether such a layer would form, or last at a process's temperature, isn't tested here. Each reactant and product is at its lowest found, in a cell of its own with the whole layer. But NiCp(NO)* was sought by landing the free molecule, so a lower form may lie behind a barrier. A path may pass through such a form, and the values still count from the given one.", "the_layer_alone_in_rev-vdW-DF2": {"copies_by_their_bonds": {"C to 1 Ni and 1 Si": 2, "C to 2 Ni; H to 1 Ni": 2, "C to 1 Ni and 1 Si; H to 1 Ni": 2}}, "search": "The learned potential PET-MAD began 18 scans and 40 guesses with the bonds half made, tried tops in 64 further arrangements of the spectators, and refined the lowest. DFT tried 2 of its lowest paths, and a lower one may exist. Moves between sites, of the spectators too, are taken to be faster than the step.", "known_errors": ["Against 15 barriers of small molecules on Ru, Rh, Ir and NiAl, derived from measurements (three are those of functionals that match molecular beams, one of them RPBE), the mean absolute error was 0.41 eV (46% of the mean size) in rev-vdW-DF2, 0.50 (55%) in r²SCAN+rVV10, 0.35 (39%) in optB88-vdW and 0.16 (18%) in RPBE. On average rev-vdW-DF2 put the 7 from the gas 0.56 eV (77%) too low, the 5 splittings on the surface 0.29 eV (31%) too low and the 3 recombinations 0.28 eV (22%) too high. In rev-vdW-DF2, 29 differences between them of over 0.2 eV (0.87 on average) were 58% off, and 86% had the right sign. So rev-vdW-DF2 missed our pass mark (0.2 eV and 25%, with differences under 50% off and 85% right in sign). RPBE met it. Trends between faces are barely tested. No measured case had a halogen, a precursor or a large ligand, or was on Mo or a silicide.", "In all 26 whole reactions that were checked against tabulated enthalpies (of metal halides, carbonyls and RuO₄), all four methods put the way from the gaseous precursor to the film too far uphill, by a mean 1.6 to 1.9 eV a molecule (47% to 57% of the mean size). Their spread doesn't show this error, and how it's shared among the steps is unknown.", "That check is of clean faces. Among spectators only two values were checked, water's binding among O on Ru and CO's barrier to burning among O on Rh (with 0.44 of a layer, against the measured 0.5), and the mean absolute error was 0.18 eV (20% of the mean size) in rev-vdW-DF2, 0.33 (37%) in r²SCAN+rVV10, 0.18 (21%) in optB88-vdW and 0.27 (30%) in RPBE. These are too few for a pass.", "A lower arrangement may exist. A fragment that is no step's reactant has seldom had such a start.", "Of 161 random states and tops on covered faces, a search twice as long from another seed found one lower by over 0.1 eV for 29 (18%), by 1.12 eV at most, and only a higher one for 25. It found one for 1 of the 2 that had none.", "In 14 random cases with no spin in the narrower cells, VASP's r²SCAN+rVV10 gave the saddles' heights over their two ends within 0.008 eV of this program's on average (1.0% of their mean size), and 0.04 eV at worst."], "outcome": "The top is a saddle that was converged on DFT's forces, with a negative curvature along its mode. DFT relaxations from its two sides gave the structures before and after it. Those could stop at 0.05 eV/Å, so either may be a shelf and no true minimum.", "top_above_the_reactants_eV": {"covered": {"rev-vdW-DF2": 1.43, "r²SCAN+rVV10": 1.47, "optB88-vdW": 1.48, "RPBE": 1.15, "range": "0.33 eV, 24% of their mean size (0.05 eV without RPBE)"}, "clean": {"rev-vdW-DF2": 1.07, "r²SCAN+rVV10": 1.05, "optB88-vdW": 1.21, "RPBE": 1.22}}, "top_above_the_free_molecule_eV": {"covered": {"rev-vdW-DF2": -0.04, "r²SCAN+rVV10": -0.3, "optB88-vdW": -0.25, "RPBE": 1.58, "range": "1.88 eV, 347% of their mean size (0.26 eV without RPBE)", "signs": "differ, but only by RPBE's"}, "clean": {"rev-vdW-DF2": -1.87, "r²SCAN+rVV10": -2.22, "optB88-vdW": -1.66, "RPBE": -0.12}}, "rise_of_the_top_from_the_clean_face_eV": {"rev-vdW-DF2": 1.83, "r²SCAN+rVV10": 1.92, "optB88-vdW": 1.41, "RPBE": 1.7, "range": "0.51 eV, 30% of their mean size (0.51 eV without RPBE)", "signs": "agree"}, "entrance": "PET-MAD pressed the molecule through the layer onto the slab and lifted it off in several ways, and DFT relaxed only the highest point of the lowest one or two, with the height of its centre held and springs that keep its bonds from stretching far, which can raise it. A point whose layer then moved by over 0.8 Å is passed over, so the easiest way in may be lower. It lay 4.1 Å from the slab, and at -0.16 eV against the free molecule in rev-vdW-DF2. So no clear barrier over the gas was seen, but the potential may hide one further in.", "rates": {"about": "By transition-state theory, at kT/h over the highest in free energy of the top and the two sides, with no tunnelling, diffusion or count of equivalent paths. Where two fragments meet, a constant is per site, and is to be multiplied by both coverages. The adsorbate's atoms vibrate harmonically on a rigid slab, with imaginary modes and those under 50 cm⁻¹ raised to that, which understates the entropy of what is loosely bound. They leave out the layer's own vibrations and the entropy of its arrangements. The products apart have no energy here, so no rise to them is counted.", "°C": [200, 300, 400], "forward": {"rev-vdW-DF2_zero_point_change_to_the_top_eV": -0.2, "rev-vdW-DF2_prefactor_over_the_top_at_300_°C_per_s": "3.2e+13", "log10_rate_constant_per_s": {"rev-vdW-DF2": [0.3, 2.7, 4.4], "r²SCAN+rVV10": [-0.1, 2.4, 4.1], "optB88-vdW": [-0.2, 2.3, 4.0], "RPBE": [3.3, 5.1, 6.5], "range": [3.5, 2.8, 2.5], "range_without_RPBE": [0.5, 0.4, 0.4]}}, "from_the_gas": {"about": "Of an ideal gas that is trapped at every collision, and then either leaves or takes this step, on 15 sites a nm². It assumes a free way to where the path begins, which may be a ready hole in the layer, so the real chance may be orders of magnitude lower.", "collisions_per_site_and_s_at_10_Pa": [6500.0, 5900.0, 5500.0], "log10_chance_per_collision_if_the_way_in_is_free": {"rev-vdW-DF2": [-2.4, -2.6, -2.7], "r²SCAN+rVV10": [-0.2, -0.5, -0.8], "optB88-vdW": [-0.4, -0.8, -1.1], "RPBE": [-19.7, -16.8, -14.8], "range": [19.5, 16.3, 14.0], "range_without_RPBE": [2.2, 2.1, 1.9]}}}, "in_rev-vdW-DF2": {"apart": {"NiCp(NO)*": "Ni to 2 Ni and 1 Si; C to 1 Ni (×2); N to 1 Ni"}, "along_the_path": {"before": {"eV_against_the_top_on_the_structures_mesh": -1.37, "parting_C8–H9_Å": 1.09, "bonded": "Ni to 2 Ni and 1 Si; C to 1 Ni; N to 1 Ni"}, "top": {"eV_against_the_top_on_the_structures_mesh": 0.0, "parting_C8–H9_Å": 1.9, "bonded": "Ni to 2 Ni and 1 Si; C to 1 Ni; H to 1 Ni; N to 1 Ni"}, "after": {"eV_against_the_top_on_the_structures_mesh": -0.21, "parting_C8–H9_Å": 2.64, "bonded": "Ni to 2 Ni and 1 Si; C to 1 Ni; H to 2 Ni; N to 1 Ni"}}, "at_the_top": {"bonds_to_the_slab_Å": {"Ni1–Ni(s)": [2.36, 2.42], "Ni1–Si(s)": [2.4], "C8–Ni(s)": [1.93], "H9–Ni(s)": [1.5], "N12–Ni(s)": [1.8]}, "own_bonds_Å": {"C2–C4": 1.41, "Ni1–C6": 2.11, "C4–C6": 1.42, "Ni1–C8": 2.0, "C6–C8": 1.46, "C2–C10": 1.4, "C8–C10": 1.45, "Ni1–N12": 1.77, "N12–O13": 1.2}, "bader_charge_e": -0.57, "bader_charges_e": {"Ni1": 0.4, "C2": -0.04, "C4": -0.04, "C6": -0.15, "C8": -0.3, "C10": -0.05, "N12": -0.07, "O13": -0.4}, "work_function_eV": {"the_layer_alone": 3.9, "with_it": 4.76}, "wavenumbers_cm-1": "725i 74 81 82 94 142 154 194 213 222 249 349 361 367 465 533 559 579 672 705 788 798 812 874 982 1026 1035 1112 1123 1247 1261 1391 1413 1579 1804 3111 3122 3133 3140", "to_the_nearest_spectators_Å": ["H7–H(l) 1.96", "H9–H(l) 2.30", "C10–H(l) 2.48"], "structure_Å": "Ni1 0.00 0.00 1.40; C2 -1.05 2.13 4.14; H3 -0.85 2.82 4.96; C4 -1.14 0.73 4.26; H5 -1.08 0.15 5.18; C6 -1.39 0.18 2.97; H7 -1.81 -0.82 2.84; C8 -1.41 1.28 2.02; H9 -2.81 1.72 0.81; C10 -1.21 2.47 2.80; H11 -1.18 3.48 2.40; N12 1.05 -1.35 1.85; O13 1.28 -2.05 2.80; Si(s) 0.70 0.79 -0.75; Ni(s) 1.34 -1.43 0.08; Ni(s) -1.58 1.27 0.09; H(l) -2.95 -1.80 1.59; H(l) -3.93 2.94 2.40; H(l) 0.56 3.08 1.17"}}, "notes": ["NiCp(NO)* is bound differently on the clean face (Ni to 3 Ni and 2 Si; C to 1 Ni (×4); N to 1 Ni), so the two faces' values are of unlike states.", "In RPBE the reactant lies above the free molecule at this structure, so barriers and rates from that state mean little there."], "doubts": ["Some of these results are doubtful; see the notes after them."], "notes_on_the_results": {"doubts": ["NiCp(NO)* on the clean face has a ring that lies on the slab, and holds its Ni by only one carbon, so it's well on the way to splitting."]}, "run_times": ["a search for a fragment's layers with the learned potential PET-MAD (128 atoms): 4,449 s on 16 vCPUs (AMD EPYC).", "anneals by molecular dynamics, and relaxations with a learned potential, and not DFT (96 atoms): 133 s on one shared H100.", "relaxations with a learned potential, and not DFT (96 atoms): 2 s on one shared H100.", "rev-vdW-DF2 relaxation of a slab in our DFT code, 5 runs (96 atoms): 64 to 133 s each on 16 vCPUs (AMD EPYC).", "rev-vdW-DF2 single point on a slab in our DFT code, with a search for lower electronic states, 4 runs (96 to 109 atoms): 44 to 441 s each on 16 vCPUs (AMD EPYC, Intel Xeon).", "a search for a fragment's poses with the learned potential PET-MAD (85 atoms): 647 s on 16 vCPUs (AMD EPYC).", "a search for a step's saddles with the learned potential PET-MAD, 2 runs (85 to 109 atoms): 1,396 to 1,749 s each on 16 vCPUs (AMD EPYC, Intel Xeon).", "a search for a fragment's poses among spectators with the learned potential PET-MAD (109 atoms): 1,551 s on 16 vCPUs (Intel Xeon).", "rev-vdW-DF2 search for a saddle and its ends in our DFT code, with the learned potential PET-MAD choosing the steps (109 atoms): 1,542 s on 16 vCPUs (Intel Xeon).", "r²SCAN+rVV10 single point on a slab in our DFT code, with a search for lower electronic states, 2 runs (96 to 109 atoms): 182 to 370 s each on 16 vCPUs (AMD EPYC, Intel Xeon).", "optB88-vdW single point on a slab in our DFT code, with a search for lower electronic states, 2 runs (96 to 109 atoms): 45 to 123 s each on 16 vCPUs (AMD EPYC, Intel Xeon).", "RPBE single point on a slab in our DFT code, with a search for lower electronic states, 2 runs (96 to 109 atoms): 56 to 94 s each on 16 vCPUs (AMD EPYC, Intel Xeon).", "rev-vdW-DF2 force constants of an adsorbate by finite differences in our DFT code, 3 runs (109 atoms): 381 to 632 s each on 16 vCPUs (AMD EPYC)."]}